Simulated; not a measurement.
{"formula": "Ga2Cr4O9", "space_group": "P-3c1", "property": "effective masses", "method": {"name": "r²SCAN+U without spin–orbit coupling or phonons, as the bare bands' conductivity masses, averaged over each edge's carriers at 300 K", "program": "The DFT code and BoltzTraP2 26.3.1"}, "notes": ["A carrier's mass is the harmonic mean over directions.", "The distance to the next band is the least at one k-point, among the states within 0.1 eV of the edge.", "The moments are held in their order, which a real crystal may have lost at 300 K. Another order, even of nearly the same energy, can halve or double a heavy mass.", "Values are capped at 50 mₑ. A heavier mass is only rough, and the interpolation's noise can make it far too light.", "These masses can depend strongly on the U, and with the same U two codes differed by a quarter in one of our tests. Real carriers in such a crystal may hop as small polarons, which are left out.", "The remaining notes are on the crystal's structure and ground state.", "In our tests on oxides, the gap in r²SCAN with a U missed measured ones by 0.5 eV on average, and was about as often too wide as too narrow.", "r²SCAN+U can choose the wrong magnetic order, or give one to a crystal that really has none."], "caution": "Some of these results are doubtful; see the notes after them.", "structure": {"cell": {"a": 4.985, "c": 13.543}, "sites": [["Ga", "4c", 0, 0, 0.1478], ["Cr", "4d", "1/3", "2/3", 0.0139], ["Cr", "4d", "1/3", "2/3", 0.3167], ["O", "6f", 0.3031, 0, 0.25], ["O", "12g", 0.0284, 0.3601, 0.9165]], "relaxed_in": "r²SCAN+U (U = 1 eV on Cr)", "starting_structure": "a calculated one from the Alexandria database"}, "values": {"electron_mass_mₑ": 3.7, "electron_masses_by_direction_mₑ": {"in the ab plane": 2.5, "along c": 48}, "electron_density_of_states_mass_mₑ": 4.9, "effective_density_of_conduction_states_at_300_K_per_cm3": 2.7e+20, "conduction_bottom_at": "K", "distance_to_the_next_conduction_band_of_its_spin_eV": 0.17, "hole_mass_mₑ": 8.2, "hole_masses_by_direction_mₑ": {"in the ab plane": 5.5, "along c": "over 50"}, "hole_density_of_states_mass_mₑ": 15, "effective_density_of_valence_states_at_300_K_per_cm3": 1.4e+21, "valence_top_at": "K", "distance_to_the_next_valence_band_of_its_spin_eV": 0.0}, "ground_state": {"method": "r²SCAN+U", "program": "dft", "energy_above_hull_meV_per_atom": 17, "magnetic_order": "antiferromagnetic"}, "notes_on_the_results": {"notes": ["Holes, whose edge lies at K: 5.48 mₑ in the ab plane and 1800 along c, with a harmonic mean of 8.20. Their density-of-states mass, with all bands and valleys, is 14.8 mₑ. Two bands of one spin meet at the edge, to within 5 meV."], "on_the_method": {"known_error": "We have no test on magnets or on bands as narrow as its electrons' and holes', whose masses depend strongly on the functional and the U, and whose real carriers often hop as small polarons."}}, "run_times": {"this_property": ["r²SCAN+U single point with band energies, 5 runs (30 atoms, 144 k-points, spin-polarised): from 22 s (bands at 1 k-point) to 3.2 min (bands at 320 k-points) on 16 vCPUs (AMD EPYC), summing to 8.6 min.", "BoltzTraP2, band interpolation and Boltzmann transport (30 atoms, 14 bands, 148 irreducible k-points): 8 s on 4 vCPUs (Intel Xeon).", "Together these used 2.3 vCPU-hours."]}}